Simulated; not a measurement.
{"formula": "Y3Pd4Sn4", "space_group": "Immm", "property": "relaxed structure and formation energy", "method": {"name": "r²SCAN", "program": "dft", "known_error": "On alloys and other crystals with few anions or none in our tests, it missed measured formation enthalpies by 0.05 eV per atom and volumes by 1.5% on average. Its competing phases and elements may have used any of our builds. Put on one zero, their energies agreed within 0.13 meV per atom in nine of ten, but about one magnetic run in fifty ended in another state."}, "notes": ["The values with spin–orbit coupling rest on a further run, with no atom moved. All the others leave it out.", "The hull is built from a list of measured and predicted phases of these elements, in the same method. Most of those were relaxed by a learned potential and then loosely by DFT, which in a few left the potential's cell as it was.", "In our tests the cohesive energies of 22 transition metals missed by 0.4 eV per atom on average, and a compound carries its elements' errors in proportion.", "The states at the Fermi level are averaged over about 0.1 eV.", "A label such as Y1 counts that element's sites, in the structure's order.", "The formation energy is relative to hcp Y (ferromagnetic in r²SCAN, unlike the real metal; the moments lower that metal by about 40 meV per Y atom), fcc Pd (ferromagnetic in r²SCAN, unlike the real metal; the moments lower that metal by about 10 meV per Pd atom) and grey Sn.", "Our list of phases has no other structure of this formula, so none was compared.", "r²SCAN puts grey tin, the reference for Sn, about 0.1 eV per atom too far below white tin, the metal (against the real difference in Mehl et al., arXiv:2010.07168). So a metal's formation energy can be about 0.1 eV too high for each Sn atom, as our fit to measured intermetallics also finds, with a wide scatter. That changes its energy above the hull only where elemental Sn is a competing phase."], "caution": "Some of these results are doubtful; see the notes after them.", "values": {"formation_energy_eV_per_atom": -0.819, "energy_above_hull_meV_per_atom": 81, "cohesive_energy_eV_per_atom": 4.62, "band_gap_eV": 0.0, "states_at_fermi_level_per_eV_per_atom": 0.43, "unenhanced_sommerfeld_coefficient_mJ_per_K2_per_mol_of_atoms": 1.02, "density_g_per_cm3": 8.07, "volume_Å3_per_atom": 21.83, "magnetic_order": "none", "formation_energy_with_spin_orbit_eV_per_atom": -0.817, "band_gap_with_spin_orbit_eV": 0.0, "states_at_fermi_level_with_spin_orbit_per_eV_per_atom": 0.44, "dimensions_of_bonding": 3, "is_polar": false, "nearest_neighbours_Å": {"Pd–Sn": 2.63, "Y–Pd": 3.14}, "neighbours": {"Y1": "4 Pd at 3.22 Å, 8 Sn at 3.31 Å and 2 Y at 3.69 Å", "Y2": "6 Pd (2 at 3.14 and 4 at 3.30 Å), 6 Sn (2 at 3.22 and 4 at 3.23 Å) and 2 Y at 3.69 Å", "Pd1": "4 Sn (2 at 2.68 and 2 at 2.72 Å), 4 Pd at 3.06 Å and 2 Y at 3.14 Å", "Pd2": "3 Sn (2 at 2.63 and 1 at 2.66 Å) and 6 Y (2 at 3.22 and 4 at 3.30 Å)", "Sn1": "2 Pd at 2.63 Å, 1 Sn at 2.86 Å and 6 Y (2 at 3.22 and 4 at 3.31 Å)", "Sn2": "5 Pd (1 at 2.66, 2 at 2.68 and 2 at 2.72 Å) and 4 Y at 3.23 Å"}, "lowest_mixture_of_other_formulas": [{"formula": "YPdSn", "space_group": "Pnma", "share_of_atoms": 0.818, "formation_energy_eV_per_atom": -0.989, "structure_is_from": "the Materials Project"}, {"formula": "PdSn", "space_group": "Pnma", "share_of_atoms": 0.182, "formation_energy_eV_per_atom": -0.503, "structure_is_from": "the Materials Project"}], "energy_above_that_mixture_meV_per_atom": 81}, "structure": {"cell": {"a": 3.69, "b": 4.682, "c": 27.806}, "sites": [["Y", "2a", 0, 0, 0], ["Y", "4j", 0.5, 0, 0.3538], ["Pd", "4i", 0, 0, 0.2624], ["Pd", "4j", 0.5, 0, 0.0949], ["Sn", "4i", 0, 0, 0.4485], ["Sn", "4j", 0.5, 0, 0.1906]], "relaxed_in": "r²SCAN", "before_relaxation": {"source": "a guess, made by putting other elements into a known structure and scaling its cell", "space_group": "Immm", "cell": {"a": 4.328, "b": 4.479, "c": 25.6}, "sites": [["Y", "2a", 0, 0, 0], ["Y", "4j", 0.5, 0, 0.3515], ["Pd", "4i", 0, 0, 0.2495], ["Pd", "4j", 0.5, 0, 0.0973], ["Sn", "4i", 0, 0, 0.4501], ["Sn", "4j", 0.5, 0, 0.1971]]}}, "notes_on_the_results": {"notes": ["DFT reaches this structure both by itself and after a learned potential has taken the relaxation's first steps. No distortion of lower symmetry was looked for, except any that an order of spins or orbitals brings, so the crystal may be unstable against one.", "The crystal's relaxation moved far from the starting structure.", "No lower state came from starting with parallel or opposed spins."]}, "run_times": {"relaxation_and_ground_state": ["The learned potential PET-MAD, first guess at the structure, which DFT may not use (11 atoms): 16 s on 4 vCPUs (AMD EPYC).", "r²SCAN single point, 9 runs (11 atoms): from 13 s (200 k-points, light settings) to 34 s (392 k-points) on 4 vCPUs, summing to 3.3 min.", "r²SCAN single point, 5 runs (22 atoms, spin-polarised, light settings): from 15 s (72 k-points) to 46 s (100 k-points) on 16 vCPUs (AMD EPYC), summing to 2.1 min.", "r²SCAN relaxation, 2 runs (11 atoms, 5 steps): 13 s (160 k-points) and 16 s (392 k-points) on 16 vCPUs.", "r²SCAN relaxation, 2 runs (11 atoms, 80 k-points): 11 s (2 steps) and 30 s (7 steps) on 4 vCPUs (Intel Xeon).", "r²SCAN single point with band energies (11 atoms, 336 k-points, bands at 174 k-points): 21 s on 16 vCPUs (AMD EPYC).", "r²SCAN single point with density of states (11 atoms, 120 k-points, 960-point k-mesh for the density of states): 7 s on 16 vCPUs (AMD EPYC).", "r²SCAN+SOC single point with density of states (11 atoms, 120 k-points, 960-point k-mesh for the density of states): 36 s on 16 vCPUs (AMD EPYC).", "Together these used 76 vCPU-minutes."]}}